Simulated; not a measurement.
{"formula": "Zr6RuCu5", "space_group": "Cmmm", "property": "relaxed structure and formation energy", "method": {"name": "r²SCAN", "program": "dft", "known_error": "On alloys and other crystals with few anions or none in our tests, it missed measured formation enthalpies by 0.05 eV per atom and volumes by 1.5% on average. Its competing phases and elements may have used any of our builds. Put on one zero, their energies agreed within 0.13 meV per atom in nine of ten, but about one magnetic run in fifty ended in another state."}, "notes": ["A learned potential took the relaxation's first steps, and DFT finished it. No distortion of lower symmetry was looked for, except any that an order of spins or orbitals brings, so the crystal may be unstable against one.", "The hull is built from a list of measured and predicted phases of these elements, in the same method. Most of those were relaxed by a learned potential and then loosely by DFT, which in a few left the potential's cell as it was.", "In our tests the cohesive energies of 22 transition metals missed by 0.4 eV per atom on average, and a compound carries its elements' errors in proportion.", "The states at the Fermi level are averaged over about 0.1 eV.", "A label such as Zr1 counts that element's sites, in the structure's order.", "The formation energy is relative to ω-Zr (lower in r²SCAN than its usual form), hcp Ru and fcc Cu.", "Our list of phases has no other structure of this formula, so none was compared."], "caution": "Some of these results are doubtful; see the notes after them.", "values": {"formation_energy_eV_per_atom": -0.205, "energy_above_hull_meV_per_atom": 51, "cohesive_energy_eV_per_atom": 5.2, "band_gap_eV": 0.0, "states_at_fermi_level_per_eV_per_atom": 0.84, "unenhanced_sommerfeld_coefficient_mJ_per_K2_per_mol_of_atoms": 1.98, "density_g_per_cm3": 7.72, "volume_Å3_per_atom": 17.32, "magnetic_order": "ferrimagnetic", "kind_of_order_is_decided_in_this_method": false, "net_moment_μB_per_formula_unit": 2.3, "dimensions_of_bonding": 3, "is_polar": false, "nearest_neighbours_Å": {"Zr–Cu": 2.79, "Zr–Ru": 2.81}, "neighbours": {"Zr1": "6 Cu (2 at 2.79, 2 at 2.83 and 2 at 2.84 Å), 2 Ru at 2.82 Å and 6 Zr (5 at 3.24 and 1 at 3.30 Å)", "Zr2": "7 Cu at 2.80 to 2.87 Å, 1 Ru at 2.81 Å and 6 Zr (2 at 3.24, 3 at 3.27 and 1 at 3.28 Å)", "Ru": "8 Zr (4 at 2.81 and 4 at 2.82 Å) and 6 Cu (2 at 3.27 and 4 at 3.28 Å)", "Cu1": "8 Zr (4 at 2.81 and 4 at 2.83 Å), 4 Cu at 3.22 Å and 2 Ru at 3.27 Å", "Cu2": "8 Zr (2 at 2.80, 4 at 2.82 and 2 at 2.84 Å), 4 Cu (2 at 3.20 and 2 at 3.28 Å) and 2 Ru at 3.28 Å", "Cu3": "8 Zr (2 at 2.79, 4 at 2.83 and 2 at 2.87 Å) and 6 Cu (2 at 3.22, 2 at 3.28 and 2 at 3.32 Å)"}, "lowest_mixture_of_other_formulas": [{"formula": "Zr7Cu10", "space_group": "Cmce", "share_of_atoms": 0.545, "formation_energy_eV_per_atom": -0.183, "structure_is_from": "the Materials Project"}, {"formula": "Zr2Cu", "space_group": "I4/mmm", "share_of_atoms": 0.288, "formation_energy_eV_per_atom": -0.128, "structure_is_from": "the Materials Project"}, {"formula": "ZrRu", "space_group": "Pm-3m", "share_of_atoms": 0.167, "formation_energy_eV_per_atom": -0.72, "structure_is_from": "the Materials Project"}], "energy_above_that_mixture_meV_per_atom": 51}, "structure": {"cell": {"a": 4.607, "b": 13.782, "c": 6.549}, "sites": [["Zr", "4k", 0, 0, 0.2477], ["Zr", "8n", 0, 0.3342, 0.2495], ["Ru", "2b", 0.5, 0, 0], ["Cu", "2c", 0.5, 0, 0.5], ["Cu", "4i", 0, 0.1694, 0], ["Cu", "4j", 0, 0.1633, 0.5]], "relaxed_in": "r²SCAN", "before_relaxation": {"source": "a calculated one from the Alexandria database", "space_group": "Cmmm", "cell": {"a": 4.632, "b": 13.861, "c": 6.59}, "sites": [["Zr", "4k", 0, 0, 0.2475], ["Zr", "8n", 0, 0.3352, 0.2495], ["Ru", "2b", 0.5, 0, 0], ["Cu", "2c", 0.5, 0, 0.5], ["Cu", "4i", 0, 0.1718, 0], ["Cu", "4j", 0, 0.1645, 0.5]]}}, "notes_on_the_results": {"notes": ["The magnetic order is undecided, since the lowest states are too close to rank with confidence. DFT often gives a metal weak moments that the real one lacks, so this one's may not be real."]}, "run_times": {"relaxation_and_ground_state": ["The learned potential PET-MAD, first guess at the structure, which DFT may not use (12 atoms): 11 s on 4 vCPUs (AMD EPYC).", "r²SCAN single point, 14 runs (12 atoms): from 13 s (48 k-points, spin-polarised) to 47 s (160 k-points, spin-polarised, light settings) on 4 vCPUs, summing to 7.1 min.", "r²SCAN single point, 26 runs (spin-polarised): from 13 s (12 atoms, 160 k-points, light settings) to 98 s (24 atoms, 216 k-points) on 16 vCPUs, summing to 16 min.", "r²SCAN relaxation (12 atoms, 192 k-points, spin-polarised, 5 steps): 24 s on 16 vCPUs (Intel Xeon).", "r²SCAN single point with band energies (12 atoms, 432 k-points, bands at 188 k-points, spin-polarised): 51 s on 16 vCPUs (Intel Xeon).", "Together these used 5.1 vCPU-hours."]}}